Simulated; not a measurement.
{"formula": "Sc2SiSe", "space_group": "R-3m", "property": "plasma frequency and Fermi velocity", "method": {"name": "r²SCAN", "program": "The DFT code and BoltzTraP2 26.3.1", "known_error": "In our tests on 28 metals, its plasma frequencies missed the measured ones by 13% in the median and were mostly too high, most of all in the magnets Fe and FeSn, at 1.7 and 2.6 times the measured."}, "notes": ["BoltzTraP2 interpolated the bands from 663 irreducible k-points. The sums over the Fermi surface are at 300 K, without spin–orbit coupling. The plasma frequency is Drude's, unscreened. All electrons are taken to have one mean free path λ, which isn't calculated. Correlations that make electrons heavier are left out."], "structure": {"cell": {"a": 3.848, "c": 19.329}, "sites": [["Sc", "6c", 0, 0, 0.2547], ["Si", "3a", 0, 0, 0], ["Se", "3b", 0, 0, 0.5]], "relaxed_in": "r²SCAN", "starting_structure": "a calculated one from the Alexandria database"}, "values": {"plasma_frequency_eV": 2.68, "rms_fermi_velocity_1e5_m_per_s": 5.82, "resistivity_times_mean_free_path_1e-16_ohm_m2": 40.9, "lowest_plasma_frequency_eV": 2.35, "highest_plasma_frequency_eV": 2.82, "resistivity_times_mean_free_path_along_best_axis_1e-16_ohm_m2": 37.3, "resistivity_times_mean_free_path_along_worst_axis_1e-16_ohm_m2": 50.6}, "ground_state": {"method": "r²SCAN", "program": "dft", "energy_above_hull_meV_per_atom": 57, "magnetic_order": "none"}, "notes_on_the_results": {"notes": ["The plasma frequency is 2.82 eV in the ab plane and 2.35 along c, with a root mean square of 2.68. On their own k-mesh, these sums have 0.17 states per eV and atom at the Fermi level.", "The resistivity times λ is 37.3 × 10⁻¹⁶ Ω m² in the ab plane and 50.6 along c, with a harmonic mean of 40.9.", "The remaining notes are on the crystal's structure and ground state.", "Another structure of this formula, one from Alexandria in space group Cmcm, lies 53 meV per atom below the crystal."]}, "run_times": {"this_property": ["r²SCAN single point with band energies, 5 runs (4 atoms, 500 k-points): from 9 s (bands at 98 k-points) to 17 s (bands at 663 k-points) on 4 vCPUs (AMD EPYC), summing to 65 s.", "BoltzTraP2, band interpolation and Boltzmann transport, 3 runs (4 atoms, 4 bands): from 6 s (98 irreducible k-points) to 9 s (663 irreducible k-points) on 4 vCPUs (Intel Xeon), summing to 21 s.", "Together these used 5.7 vCPU-minutes."]}}